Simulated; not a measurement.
{"formula": "SrIn2Se4", "space_group": "Fddd", "property": "point defect", "of": {"defect": "La on Sr's site", "site": ["Sr", "8a", 0.125, 0.125, 0.125]}, "method": {"name": "HSE06 supercell at one k-point, with the atoms held where r²SCAN+rVV10 left them after a search in PBEsol, and corrected for its size", "program": "VASP 6.6.1, with our DFT code for the band gap and the permittivities, and pydefect 0.10.1 for the correction", "known_error": "Twenty donors' levels were 0.13 eV from measured ones on average, but the eight deeper than 0.1 eV were 0.3 off and the worst 1.2."}, "notes": ["Charges from +1 to −1 were calculated, in a supercell of 56 atoms whose images lie 12.9 Å apart. There, at one mean-value k-point, away from Γ, VASP relaxed 14 defect structures with PBEsol, and then, with r²SCAN+rVV10, the best at each charge that the defect held. A relaxation stops, often at its first step in the second functional, once it is predicted to gain under 4 meV more in the first or 8 meV in the second, and that gain is counted. One that runs out of steps may have up to 50 meV left. The size correction (after Kumagai and Oba) uses a static permittivity of 8.7 to 11.7 by axis. Of three sites it is on the one that is lowest at a charge of +1, by 0.00 and 0.01 eV in PBEsol. Its other charges were started only there, and on another site its levels may differ.", "Only the nearest neighbours are listed, so longer bonds may be left out.", "The remaining notes are on the crystal's structure and ground state.", "The gap in r²SCAN+rVV10 is typically 20 to 30% too narrow, by our tests."], "caution": "Some of these results are doubtful; see the notes after them.", "structure": {"origin_choice": 2, "cell": {"a": 13.551, "b": 21.907, "c": 21.977}, "sites": [["Sr", "8a", 0.125, 0.125, 0.125], ["Sr", "8b", 0.125, 0.125, 0.625], ["Sr", "16f", 0.125, 0.3722, 0.125], ["In", "32h", 0.0883, 0.0001, 0.9458], ["In", "32h", 0.1248, 0.2506, 0.4888], ["Se", "32h", 0.0014, 0.0901, 0.4999], ["Se", "32h", 0.0012, 0.3409, 0.2498], ["Se", "32h", 0.0094, 0.0014, 0.1577], ["Se", "32h", 0.0178, 0.2514, 0.5889]], "relaxed_in": "r²SCAN+rVV10", "starting_structure": "a calculated one from the Materials Project"}, "values": {"host_band_gap_eV": 2.55, "stable_charges": [1, 0], "further_charges_may_be_stable": true, "transition_levels": [{"charges": "+1/0", "above_valence_band_eV": 2.52, "below_conduction_band_eV": 0.03, "kind": "shallow donor"}]}, "ground_state": {"method": "r²SCAN+rVV10", "program": "our DFT code", "energy_above_hull_meV_per_atom": 0, "magnetic_order": "none"}, "notes_on_the_results": {"notes": ["VASP then ran HSE06 on three of the defect's structures and on the perfect cell, with the atoms held. Those are the states that were stable in r²SCAN or might become so, with any other spin that lay lowest in PBEsol but that neither of the two could hold, and the hybrid hasn't tested any other charge. The valence-band top is the perfect cell's highest level, moved by r²SCAN's step from its k-point to the true top, and the gap of 2.6 eV is HSE06's by our DFT code.", "As the Fermi level rises through the gap, the defect's charge goes from +1 to 0. (+1/0) is shallow: no deeper state of its electron was found, and a hydrogen-like model with a calculated band mass of 0.23 free-electron masses binds it by roughly 0.028 eV. No negative state was found to be stable in the gap (but no starting structure put a second electron into the first one's distortion).", "Counting from the valence-band top, the study from r²SCAN+rVV10's energies, in the same gap, has (+1/0) at 2.43 eV. That study's energy at a charge of 0 isn't plain r²SCAN's, whose self-interaction tends to spread a carrier. The trapped electron's energy is taken from its orbital, as calculated in the same structure without that carrier. Not all of that study's levels are settled.", "At a charge of +1, it has 8 Se at 3.15 to 3.23 Å, where Sr had 8 Se at 3.21 to 3.32 Å.", "Where La has a partly filled d or f shell, its levels are less sure, since its structures and spins come from semilocal functionals, and a hybrid too can misplace such a shell. At a charge of −1 the extra electrons spread widely from each of the search's usual starting structures that settled in PBEsol, whose conduction band lies too low. So four distorted starting structures were relaxed again at a k-point where that band lies 0.16 eV higher. None gave a settled structure with those electrons localised in the gap. A DX centre isn't ruled out.", "These further numbers aren't settled. Another state at a charge of 0 isn't counted, since a carrier has a wide orbital, which in so small a cell gains too much by exchange with itself. If it is counted, then by HSE06's own states, at +1 and 0, (+1/0) lies 0.08 eV inside the conduction band. The energy of so spread an electron depends on the cell. At its one k-point, the perfect crystal's lowest empty level lies 0.41 eV above the conduction-band bottom, and the electron gains up to 0.08 eV by exchange with itself.", "A shallow level's depth isn't the hybrid's own, since the model takes its mass and permittivity from the study in r²SCAN. HSE06 often makes so wide a gap too narrow, by a few tenths of an eV or, in the widest, by over 2 eV, so levels may lie further from one edge or both than is given, and one just inside the true gap may be missed."]}, "run_times": {"this_property": ["Our DFT code, r²SCAN single point, 2 runs (56 atoms): 53 s (2×2×2 k-mesh) and 74 s (3×3×3 k-mesh) on 4 vCPUs (Intel Xeon 6975P-C).", "Our DFT code, r²SCAN single point with band energies, 3 runs (56 atoms): from 82 s (3×3×3 k-mesh, bands at 4 k-points) to 6.0 min (2×2×2 k-mesh, bands at 12 k-points) on 4 vCPUs, summing to 11 min.", "Our DFT code, HSE06 single point with band energies (56 atoms, 4 k-points, bands at 2 k-points): 10 min on 32 vCPUs (AMD EPYC).", "Our DFT code, r²SCAN DFPT Γ-point phonons, permittivity and Born charges with their ground state (56 atoms, 16 k-points, further k-points of its own for the field's response): 14 min on 16 vCPUs (AMD EPYC).", "pydefect, finite-size charge corrections, 22 runs: 2 to 3 s each on 4 vCPUs (Intel Xeon), summing to 46 s.", "Its runs, timed or not, include those on the perfect crystal, and the semilocal search for the defect's structures."]}}